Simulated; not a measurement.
{"reaction": "Sn(tBu)4 → Sn(tBu)3 + tBu", "what": "Loss of tBu from tetrakis(tert-butyl)tin as a radical, in the gas", "ligands": {"tBu": "tert-butyl"}, "about": "Each species is calculated as one uncharged molecule in vacuum, in its lowest form found, whatever its form in a real solid, liquid or vapour. Molecules are chosen to fill series, and some have never been made.", "series": ["Loss of tBu from M(tBu)4 as a radical, in the gas", "Loss of X from SnX4 as a radical, in the gas", "Loss of tBu from Sn(tBu)Z3 as a radical, in the gas"], "method": {"program": "The DFT code, in Gaussian basis sets, with all electrons and scalar relativity (X2C).", "structures": "Shapes, conformers and spins were searched with the learned potential OrbMol-v2. The lowest few of each spin were then relaxed in PBE0-D3(BJ), which also gave the harmonic vibrations. That used x2c-TZVPPall on C and H, and the energies' basis on other atoms.", "energies": "Single points on those structures, each with a search for lower electronic states, in x2c-TZVPPall (quadruple zeta from K on) with added diffuse functions, and with no counterpoise correction. Open shells are unrestricted, and so is a singlet where that lowers it. Each species has the spin that is lowest in ωB97M-V, which is the main method. ωB97M(2) is a double hybrid.", "thermal_terms": "An ideal gas at 1 bar, of rigid rotors with PBE0-D3(BJ)'s unscaled harmonic vibrations. The entropy of modes under about 100 cm⁻¹ is damped by Grimme's formula. Only one conformer counts, so entropies and free energies of floppy molecules are rough. All the methods share these terms, and the spin–orbit shift.", "charges_and_bond_orders": "Intrinsic charges and spin populations come from the DFT code's own form of intrinsic atomic orbitals, and bond orders are Wiberg–Mayer indices in similar orbitals.", "spin_orbit_coupling": "Its shift is that of self-consistent two-component PBE0, in a triple-zeta basis with spin–orbit core potentials on heavy atoms. A light degenerate radical has its first-order lowering instead, and a free F, Cl or Br atom has its hydride's shift plus that lowering (an atom's from the DFT code's built-in PBE atom)."}, "check_against_measurements": "On 36 measured main-group bond enthalpies (nearly all to H, halogens or alkyls, and none of them to Ga or In), ωB97M-V is off by a mean of 10 kJ/mol (3.1%), and passes the marks that were set beforehand. Its changes between like molecules are 18% off, and 40 of the 40 clear ones have the right sign. The other methods' mean errors are PBE0-D3(BJ) 4.7% on 39, r²SCAN-D4 5.4% on 39, ωB97M(2) 3.3%, CCSD(T) 3.3% on 38. Cases that the two ωB97M functionals were probably fitted to don't count for those.", "check_of_the_search": "Of 139 random reactions that were searched again, with 2.5 times the effort and other random starts, 0 of 263 species and 2 of 32 saddles came out over 4 kJ/mol lower. The largest fall in a barrier was 41 kJ/mol (13%). The reaction enthalpies moved by a mean of 0.1 kJ/mol (0.04%). That leaves out 1 whose repeat hadn't ended.", "products_less_reactants": {"enthalpy_at_298_K_kJ_per_mol": {"ωB97M-V": 245.3, "PBE0-D3(BJ)": 223.5, "r²SCAN-D4": 201.1, "ωB97M(2)": 250.1}, "agreement": "The 4 values agree on its sign. They span 49 kJ/mol, or 20% of ωB97M-V's.", "its_parts_kJ_per_mol": {"ωB97M-V electronic energy": 258.2, "spin–orbit shift": -0.3, "PBE0-D3(BJ) zero-point energy": -16.5, "heating to 298 K": 3.9}, "PBE0-D3(BJ)_entropy_at_298_K_J_per_mol_K": 236, "ωB97M-V_Gibbs_energy_at_1_bar_kJ_per_mol": {"298 K": 175, "500 K": 128, "700 K": 83}, "D3(BJ)_dispersion's_part_of_PBE0's_value_kJ_per_mol": 38.7}, "the_broken_bond_in_PBE0-D3(BJ)": {"ligand": "tBu", "distances_Å": {"Sn–C": 2.216}, "bond_order": 0.81, "relaxed_force_constant_N_per_m": 166, "ligand's_intrinsic_charge_e": -0.24, "ligand's_Bader_charge_e": -0.36, "electronic_energy_to_part_the_unrelaxed_fragments_kJ_per_mol": 280, "their_relaxation_afterwards_kJ_per_mol": {"the rest": -2, "the ligand": -42}}, "ceilings_on_the_rate": {"method": "A rough ceiling, as no path was searched: the equilibrium constant, times the rate at which the two products would rejoin if every collision of hard spheres 5 Å across did so, and at most kT/h. A barrier to rejoining, a change of spin or the need to line up makes the real rate lower, perhaps by powers of ten. It's the forward rate alone, in the high-pressure limit, so a small molecule at a reactor's pressure can be far slower, and a surface far faster. The rates aren't checked against measurements, and an error of 10 kJ/mol changes one 8-fold at 300 °C. The methods share their entropies, whose error can be tenfold too, and isn't in the spread.", "200 °C": {"log10_of_the_rate_per_s": {"ωB97M-V": -5.1, "PBE0-D3(BJ)": -2.7, "r²SCAN-D4": -0.2, "ωB97M(2)": -5.6}, "spread_across_methods_in_powers_of_ten": 5.4, "in_ωB97M-V": {"set_by": "the products' parting", "ΔH_kJ_per_mol": 244, "log10_of_the_prefactor_of_exp(−ΔH/RT)_per_s": 21.8}}, "300 °C": {"log10_of_the_rate_per_s": {"ωB97M-V": -0.5, "PBE0-D3(BJ)": 1.5, "r²SCAN-D4": 3.6, "ωB97M(2)": -0.9}, "spread_across_methods_in_powers_of_ten": 4.5, "in_ωB97M-V": {"set_by": "the products' parting", "ΔH_kJ_per_mol": 243, "log10_of_the_prefactor_of_exp(−ΔH/RT)_per_s": 21.7}}, "400 °C": {"log10_of_the_rate_per_s": {"ωB97M-V": 2.8, "PBE0-D3(BJ)": 4.5, "r²SCAN-D4": 6.2, "ωB97M(2)": 2.4}, "spread_across_methods_in_powers_of_ten": 3.8, "in_ωB97M-V": {"set_by": "the products' parting", "ΔH_kJ_per_mol": 241, "log10_of_the_prefactor_of_exp(−ΔH/RT)_per_s": 21.5}}}, "species": [{"species": "Sn(tBu)4", "name": "tetrakis(tert-butyl)tin", "formula": "C16H36Sn", "spin": "singlet", "starts_relaxed": {"by the learned potential": 32, "by DFT, until clearly higher": 1}, "in_PBE0-D3(BJ)": {"bonds_to_the_centre": [{"ligand": "tBu", "count": 4, "distances_Å": {"Sn–C": 2.216}, "bond_order": 0.81, "relaxed_force_constant_N_per_m": 166, "ligand's_intrinsic_charge_e": -0.24}], "angles_degrees": {"C–Sn–C": [109, 110]}, "centre's_charge_e": {"intrinsic": 0.95, "Bader": 1.46}, "dipole_moment_D": 0.0, "highest_filled_level_eV": -6.52, "orbital_gap_eV": 6.27, "zero_point_energy_kJ_per_mol": 1273.8, "entropy_at_298_K_J_per_mol_K": 657, "strongest_harmonic_infrared_bands_[cm⁻¹,km/mol]": [[833, 49], [1505, 90], [3001, 881], [3088, 297], [3127, 199]], "atoms_Å": "Sn 0.000 0.000 0.000; C -2.196 -0.909 1.975; C -0.673 -0.869 1.924; C -0.139 -2.288 2.075; C -0.164 -0.025 3.086; H -2.522 -1.310 2.944; H -2.644 0.081 1.867; H -2.619 -1.553 1.203; H -0.465 -2.946 1.267; H 0.952 -2.318 2.111; H -0.504 -2.721 3.016; H 0.925 0.048 3.104; H -0.567 0.990 3.069; H -0.476 -0.479 4.036; C 0.804 2.849 0.893; C -0.280 2.198 0.043; C -1.642 2.541 0.635; C -0.202 2.763 -1.370; H 1.802 2.692 0.481; H 0.639 3.934 0.934; H 0.805 2.482 1.921; H -2.466 2.099 0.072; H -1.786 3.630 0.623; H -1.735 2.217 1.673; H -0.998 2.382 -2.013; H 0.752 2.547 -1.855; H -0.311 3.856 -1.337; C 2.722 0.430 -1.397; C 2.143 -0.466 -0.308; C 2.921 -0.236 0.982; C 2.309 -1.921 -0.730; H 2.691 1.486 -1.124; H 2.204 0.317 -2.351; H 3.777 0.172 -1.566; H 2.595 -0.899 1.785; H 2.840 0.791 1.342; H 3.987 -0.438 0.811; H 1.827 -2.132 -1.685; H 3.377 -2.150 -0.850; H 1.909 -2.618 0.009; C -2.579 -0.242 -1.686; C -1.189 -0.866 -1.657; C -1.330 -2.372 -1.472; C -0.503 -0.597 -2.991; H -2.547 0.831 -1.881; H -3.172 -0.698 -2.490; H -3.125 -0.395 -0.753; H -1.874 -2.627 -0.561; H -1.894 -2.796 -2.314; H -0.365 -2.881 -1.439; H -0.367 0.468 -3.184; H -1.115 -1.002 -3.810; H 0.476 -1.077 -3.057"}}, {"species": "Sn(tBu)3", "name": "tris(tert-butyl)tin", "formula": "C12H27Sn", "spin": "doublet", "⟨S²⟩_in_ωB97M-V": 0.752, "starts_relaxed": {"by the learned potential": 32, "by DFT, until clearly higher": 1}, "in_PBE0-D3(BJ)": {"bonds_to_the_centre": [{"ligand": "tBu", "count": 3, "distances_Å": {"Sn–C": 2.229}, "bond_order": 0.81, "relaxed_force_constant_N_per_m": 150, "ligand's_intrinsic_charge_e": -0.22}], "angles_degrees": {"C–Sn–C": [111]}, "centre's_charge_e": {"intrinsic": 0.65, "Bader": 1.03}, "centre's_intrinsic_spin_population": 0.8, "dipole_moment_D": 0.52, "highest_filled_level_eV": -5.01, "orbital_gap_eV": 2.72, "zero_point_energy_kJ_per_mol": 951.2, "entropy_at_298_K_J_per_mol_K": 579, "strongest_harmonic_infrared_bands_[cm⁻¹,km/mol]": [[1176, 76], [1501, 63], [2997, 684], [3081, 191], [3120, 164]], "atoms_Å": "Sn 0.000 0.000 0.000; C -2.708 0.400 -1.451; C -1.358 1.100 -1.383; C -0.721 1.134 -2.765; C -1.541 2.524 -0.884; H -3.201 0.349 -0.478; H -2.629 -0.616 -1.842; H -3.378 0.953 -2.126; H 0.247 1.639 -2.753; H -0.570 0.135 -3.179; H -1.371 1.682 -3.461; H -2.167 3.087 -1.590; H -2.037 2.564 0.088; H -0.590 3.055 -0.798; C -2.018 0.365 2.323; C -0.511 0.446 2.123; C -0.018 1.846 2.457; C 0.183 -0.558 3.030; H -2.418 -0.624 2.090; H -2.557 1.097 1.718; H -2.264 0.575 3.374; H 1.064 1.936 2.332; H -0.249 2.082 3.505; H -0.489 2.613 1.839; H -0.021 -0.311 4.081; H 1.268 -0.548 2.898; H -0.166 -1.579 2.865; C -0.081 -2.440 -1.887; C -0.092 -2.193 -0.386; C -1.359 -2.776 0.223; C 1.133 -2.848 0.236; H -0.073 -3.521 -2.084; H -0.963 -2.030 -2.382; H 0.804 -2.015 -2.367; H -2.265 -2.330 -0.192; H -1.405 -3.855 0.020; H -1.391 -2.654 1.308; H 1.112 -3.930 0.047; H 1.175 -2.708 1.318; H 2.061 -2.459 -0.187"}}, {"species": "tBu", "name": "tert-butyl radical", "formula": "C4H9", "smiles": "C[C](C)C", "spin": "doublet", "⟨S²⟩_in_ωB97M-V": 0.754}], "run_times": ["search over shapes, conformers and spins, with the learned potential OrbMol-v2, 3 runs (13 to 53 atoms): 9 to 478 s each on 4 vCPUs (AMD EPYC).", "PBE0-D3(BJ) relaxations and vibrations, in the DFT code (53 atoms): 360 s on 32 vCPUs (AMD EPYC).", "single points in four functionals, with PBE0's charges and bond orders, in the DFT code (53 atoms): 475 s on 32 vCPUs (Intel Xeon).", "PBE0-D3(BJ) relaxations and vibrations, in the DFT code (40 atoms): 736 s on 16 vCPUs (AMD EPYC).", "single points in four functionals, with PBE0's charges and bond orders, in the DFT code (40 atoms): 315 s on 16 vCPUs (AMD EPYC).", "PBE0-D3(BJ) relaxations and vibrations, in the DFT code (13 atoms): 42 s on 4 vCPUs (AMD EPYC).", "single points in four functionals, with PBE0's charges and bond orders, in the DFT code (13 atoms): 39 s on 4 vCPUs (AMD EPYC).", "PBE0 single points without and with spin–orbit coupling, in the DFT code, 2 runs (40 to 53 atoms): 54 to 145 s each on 16 vCPUs (AMD EPYC).", "PBE0 single points without and with spin–orbit coupling, in the DFT code (13 atoms): 26 s on 4 vCPUs (AMD EPYC).", "PBE0-D3(BJ) single points of the two unrelaxed fragments, in the DFT code (40 atoms): 20 s on 16 vCPUs (AMD EPYC)."]}